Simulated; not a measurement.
{"formula": "Be2C", "space_group": "Fm-3m", "property": "point defect", "of": {"defect": "interstitial Cu"}, "method": {"name": "HSE06 supercell at one k-point, with the atoms held where r²SCAN left them after a search in PBEsol, and corrected for its size", "program": "VASP 6.6.1, with our DFT code for the band gap and the permittivities, and pydefect 0.10.1 for the correction"}, "notes": ["Charges from +3 to −1 were calculated, in a supercell of 108 atoms whose images lie 9.7 Å apart. There, at one mean-value k-point, away from Γ, VASP relaxed six defect structures with PBEsol, and then, with r²SCAN, the best at each charge that the defect held. A relaxation stops, often at its first step in the second functional, once it is predicted to gain under 4 meV more in the first or 8 meV in the second, and that gain is counted. One that runs out of steps may have up to 50 meV left. The size correction (after Kumagai and Oba) uses a static permittivity of 14.5.", "Where Cu has a partly filled d or f shell, its levels are less sure, since its structures and spins come from semilocal functionals, and a hybrid too can misplace such a shell.", "Only the nearest neighbours are listed, so longer bonds may be left out.", "A shallow level's depth isn't the hybrid's own, since the model takes its mass and permittivity from the study in r²SCAN.", "The remaining notes are on the crystal's structure and ground state.", "The gap in r²SCAN is typically 20 to 30% too narrow, by our tests."], "caution": "Some of these results are doubtful; see the notes after them.", "structure": {"cell": {"a": 4.321}, "sites": [["Be", "8c", 0.25, 0.25, 0.25], ["C", "4a", 0, 0, 0]], "relaxed_in": "r²SCAN", "starting_structure": "a measured one from the Crystallography Open Database"}, "values": {"host_band_gap_eV": 1.91, "stable_charges": [1, 0], "transition_levels": [{"charges": "+1/0", "above_valence_band_eV": 1.89, "below_conduction_band_eV": 0.02, "kind": "shallow donor"}]}, "ground_state": {"method": "r²SCAN", "program": "our DFT code", "energy_above_hull_meV_per_atom": 0, "magnetic_order": "none"}, "notes_on_the_results": {"notes": ["VASP then ran HSE06 on two of the defect's structures and on the perfect cell, with the atoms held. Those are the states that were stable in r²SCAN or might become so, with any other spin that lay lowest in PBEsol but that neither of the two could hold, and the hybrid hasn't tested any other charge. The valence-band top is the perfect cell's highest level, moved by r²SCAN's step from its k-point to the true top, and the gap of 1.9 eV is HSE06's by our DFT code.", "As the Fermi level rises through the gap, the defect's charge goes from +1 to 0. (+1/0) is shallow: no deeper state of its electron was found, and a hydrogen-like model with a calculated band mass of 0.29 free-electron masses binds it by roughly 0.019 eV. No negative state was found to be stable in the gap.", "Counting from the valence-band top, the study from r²SCAN's energies, in the same gap, has (+1/0) shallow, about 0.019 eV from the conduction-band bottom by a hydrogen-like model.", "At a charge of +1, it has 8 Be at 2.02 Å and 6 C at 2.22 Å.", "In HSE06 some of the charge is in a band at a charge of 0, so that state is left out.", "These further numbers aren't settled. A state at a charge of 0 isn't counted, since some of the charge is in a band. If it is counted, then by HSE06's own states, at +1 and 0, (+1/0) lies 0.36 eV inside the conduction band. The energy of so spread an electron depends on the cell. At its one k-point, the perfect crystal's lowest empty level lies 0.78 eV above the conduction-band bottom, and the electron gains up to 0.18 eV by exchange with itself."], "on_the_method": {"known_error": "This sort of defect wasn't checked systematically, but donors' levels deeper than 0.1 eV were 0.3 eV from measured ones on average, and anion vacancies' 0.5 eV."}}, "run_times": {"this_property": ["Our DFT code, r²SCAN single point (3 atoms, 432 k-points): 4 s on 4 vCPUs (AMD EPYC).", "Our DFT code, HSE06 single point with band energies (3 atoms, 432 k-points, bands at 1 k-point): 5 s on 16 vCPUs (AMD EPYC).", "Our DFT code, r²SCAN single point with band energies (3 atoms, 10×10×10 k-mesh, bands at 4 k-points): 4 s on 4 vCPUs (AMD EPYC).", "Our DFT code, r²SCAN DFPT Γ-point phonons, permittivity and Born charges with their ground state (3 atoms, 432 k-points, further k-points of its own for the field's response): 6 s on 4 vCPUs (AMD EPYC).", "pydefect, finite-size charge corrections, 7 runs: 2 to 3 s each on 4 vCPUs, summing to 15 s.", "Its runs, timed or not, include those on the perfect crystal, and the semilocal search for the defect's structures."]}}